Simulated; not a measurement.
{"material": "amorphous SnSrO₃ on GaN", "family": "amorphous insulators on GaN and silicon carbide", "design": {"channel": "GaN", "host": "Sr", "guest": "Sn", "share": 0.5, "nitrogen": 0}, "what": "one periodic stack of amorphous SnSrO₃ and GaN(0001), with two interfaces", "formula": "Ga120Sn22Sr22H18N120O75", "method": "Quenched from the melt with the learned potential PET-MAD, and partly relaxed in r²SCAN with the channel's inner planes held. The barriers use this stack's line-up, HSE06 edges for the channel, and dielectric-dependent PBE0 edges for the vibrating glass. The channel is two mirrored halves, whose backs are capped with hydrogen and face each other across a gap.", "check_against_measurements": {"summary": "Barriers for holes were compared with 18 photoemission values from three groups, mostly of simple oxides on GaN. A change of insulator within one group's values was 0.63 eV off, against 1.03 eV for predicting no change, but among the metal oxides alone it was hardly better than predicting no change. Barriers for electrons failed the same check (1.6 eV off, no better than no change), and oxynitrides, the interface's own dipole and the other properties are unchecked.", "properties": {"barrier for holes": {"bar": "missed, with an error in a change of 0.63 eV, where 0.5 was allowed and predicting no change gives 1.03", "least_change_taken_as_resolved": "0.65 eV"}}, "failed": {"barrier for electrons": "an error in a change of 1.63 eV, against a bar of 0.50 and 1.60 for predicting no change"}}, "known_limit": "Against 12 measured cases on GaN and SiC, ten of this method's conduction edges were within about 0.8 eV, as often high as low. MgO's was about 3 eV too low, and that of an oxide of Al and Ti 1.5 eV too high. So a change in the barrier for electrons between insulators was no better than predicting none.", "caveats": ["By our own rule, a cell is partly crystallised if its cations' strongest Bragg peak is over half a perfect crystal's. Glassy ones have 0.15 to 0.4 of it, and some lie between.", "The hybrid's gaps of these glasses can miss those of real films by about 2 eV either way. Silica's is 9.9 eV against a measured 8.9 (Afanas'ev and Stesmans, 2000), and MgO's barriers on GaN are 2.3 eV for holes and 0.1 for electrons, against a measured 1.2 and 2.8 (Supardan and colleagues, 2019)."], "quench_ps": 13.8, "partly_crystallised": false, "strongest_bragg_peak_of_the_cations": 0.346, "barriers_ev": {"electrons": -0.439, "holes": 1.538}, "r2scan_gap_at_one_k_point_ev": 1.964, "largest_force_left_ev_angstrom": 0.204, "structure_from_learned_potential": {"lattice_angstrom": [[9.567, 5.524, 0.0], [-9.567, 5.524, 0.0], [0.0, 0.0, 49.352]], "sites_fractional": [["Ga", 0.006, 0.5078, 0.5717], ["Ga", 0.1594, 0.8348, 0.5695], ["Ga", 0.9926, 0.9958, 0.5702], ["Ga", 0.1599, 0.3312, 0.5673], ["Ga", 0.3312, 0.6707, 0.5672], ["Ga", 0.3348, 0.1658, 0.5708], ["Ga", 0.497, 0.5036, 0.5672], ["Ga", 0.6659, 0.8328, 0.5603], ["Ga", 0.5016, 0.0026, 0.5692], ["Ga", 0.6658, 0.3348, 0.57], ["Ga", 0.8298, 0.6638, 0.5676], ["Ga", 0.833, 0.1751, 0.5711], ["N", 0.1669, 0.6737, 0.5551], ["N", 0.332, 0.9992, 0.5565], ["N", 0.164, 0.1617, 0.5571], ["N", 0.3283, 0.5007, 0.5546], ["N", 0.5003, 0.8365, 0.5547], ["N", 0.4978, 0.3348, 0.5563], ["N", 0.6653, 0.6663, 0.5535], ["N", 0.8317, 0.0047, 0.5559], ["N", 0.6654, 0.1692, 0.5557], ["N", 0.8331, 0.4986, 0.5562], ["N", 0.994, 0.8333, 0.5551], ["N", 0.9969, 0.3369, 0.5555], ["Ga", 0.1653, 0.6671, 0.5162], ["Ga", 0.3327, 0.9997, 0.5168], ["Ga", 0.167, 0.1657, 0.5169], ["Ga", 0.3323, 0.4999, 0.5157], ["Ga", 0.4979, 0.834, 0.5149], ["Ga", 0.4998, 0.3325, 0.5166], ["Ga", 0.6668, 0.6648, 0.5144], ["Ga", 0.8361, 0.0037, 0.5157], ["Ga", 0.6671, 0.1674, 0.5166], ["Ga", 0.8337, 0.4987, 0.5168], ["Ga", 0.9997, 0.8336, 0.5161], ["Ga", 0.9992, 0.3345, 0.5165], ["N", 0.0, 0.5, 0.5029], ["N", 0.1667, 0.8333, 0.5029], ["N", 0.0, 0.0, 0.5029], ["N", 0.1667, 0.3333, 0.5029], ["N", 0.3333, 0.6667, 0.5029], ["N", 0.3333, 0.1667, 0.5029], ["N", 0.5, 0.5, 0.5029], ["N", 0.6667, 0.8333, 0.5029], ["N", 0.5, 0.0, 0.5029], ["N", 0.6667, 0.3333, 0.5029], ["N", 0.8333, 0.6667, 0.5029], ["N", 0.8333, 0.1667, 0.5029], ["Ga", 0.0, 0.5, 0.4633], ["Ga", 0.1667, 0.8333, 0.4633], ["Ga", 0.0, 0.0, 0.4633], ["Ga", 0.1667, 0.3333, 0.4633], ["Ga", 0.3333, 0.6667, 0.4633], ["Ga", 0.3333, 0.1667, 0.4633], ["Ga", 0.5, 0.5, 0.4633], ["Ga", 0.6667, 0.8333, 0.4633], ["Ga", 0.5, 0.0, 0.4633], ["Ga", 0.6667, 0.3333, 0.4633], ["Ga", 0.8333, 0.6667, 0.4633], ["Ga", 0.8333, 0.1667, 0.4633], ["N", 0.1667, 0.6667, 0.4503], ["N", 0.3333, 1.0, 0.4503], ["N", 0.1667, 0.1667, 0.4503], ["N", 0.3333, 0.5, 0.4503], ["N", 0.5, 0.8333, 0.4503], ["N", 0.5, 0.3333, 0.4503], ["N", 0.6667, 0.6667, 0.4503], ["N", 0.8333, 1.0, 0.4503], ["N", 0.6667, 0.1667, 0.4503], ["N", 0.8333, 0.5, 0.4503], ["N", 0.0, 0.8333, 0.4503], ["N", 1.0, 0.3333, 0.4503], ["Ga", 0.1667, 0.6667, 0.4106], ["Ga", 0.3333, 1.0, 0.4106], ["Ga", 0.1667, 0.1667, 0.4106], ["Ga", 0.3333, 0.5, 0.4106], ["Ga", 0.5, 0.8333, 0.4106], ["Ga", 0.5, 0.3333, 0.4106], ["Ga", 0.6667, 0.6667, 0.4106], ["Ga", 0.8333, 1.0, 0.4106], ["Ga", 0.6667, 0.1667, 0.4106], ["Ga", 0.8333, 0.5, 0.4106], ["Ga", 0.0, 0.8333, 0.4106], ["Ga", 1.0, 0.3333, 0.4106], ["N", 0.0, 0.5, 0.3977], ["N", 0.1667, 0.8333, 0.3977], ["N", 0.0, 0.0, 0.3977], ["N", 0.1667, 0.3333, 0.3977], ["N", 0.3333, 0.6667, 0.3977], ["N", 0.3333, 0.1667, 0.3977], ["N", 0.5, 0.5, 0.3977], ["N", 0.6667, 0.8333, 0.3977], ["N", 0.5, 0.0, 0.3977], ["N", 0.6667, 0.3333, 0.3977], ["N", 0.8333, 0.6667, 0.3977], ["N", 0.8333, 0.1667, 0.3977], ["Ga", 0.0, 0.5, 0.358], ["Ga", 0.1667, 0.8333, 0.358], ["Ga", 0.0, 0.0, 0.358], ["Ga", 0.1667, 0.3333, 0.358], ["Ga", 0.3333, 0.6667, 0.358], ["Ga", 0.3333, 0.1667, 0.358], ["Ga", 0.5, 0.5, 0.358], ["Ga", 0.6667, 0.8333, 0.358], ["Ga", 0.5, 0.0, 0.358], ["Ga", 0.6667, 0.3333, 0.358], ["Ga", 0.8333, 0.6667, 0.358], ["Ga", 0.8333, 0.1667, 0.358], ["N", 0.1667, 0.6667, 0.345], ["N", 0.3333, 1.0, 0.345], ["N", 0.1667, 0.1667, 0.345], ["N", 0.3333, 0.5, 0.345], ["N", 0.5, 0.8333, 0.345], ["N", 0.5, 0.3333, 0.345], ["N", 0.6667, 0.6667, 0.345], ["N", 0.8333, 1.0, 0.345], ["N", 0.6667, 0.1667, 0.345], ["N", 0.8333, 0.5, 0.345], ["N", 0.0, 0.8333, 0.345], ["N", 1.0, 0.3333, 0.345], ["H", 0.3333, 1.0, 0.3244], ["H", 0.1667, 0.1667, 0.3244], ["H", 0.3333, 0.5, 0.3244], ["H", 0.5, 0.8333, 0.3244], ["H", 0.6667, 0.6667, 0.3244], ["H", 0.6667, 0.1667, 0.3244], ["H", 0.8333, 0.5, 0.3244], ["H", 0.0, 0.8333, 0.3244], ["H", 1.0, 0.3333, 0.3244], ["Ga", 0.9959, 0.4965, 0.0023], ["Ga", 0.1639, 0.8296, 0.001], ["Ga", 0.9935, 0.9914, 0.0009], ["Ga", 0.1634, 0.3317, 0.0094], ["Ga", 0.3297, 0.6659, 0.9993], ["Ga", 0.3287, 0.1609, 0.9969], ["Ga", 0.499, 0.4959, 0.9965], ["Ga", 0.6575, 0.8262, 0.9987], ["Ga", 0.4945, 0.9942, 0.9979], ["Ga", 0.6649, 0.327, 0.0006], ["Ga", 0.8302, 0.6667, 0.9992], ["Ga", 0.8299, 0.1587, 0.9991], ["N", 0.1642, 0.663, 0.0139], ["N", 0.3314, 0.9997, 0.0126], ["N", 0.1633, 0.1627, 0.0132], ["N", 0.3344, 0.4981, 0.0123], ["N", 0.4954, 0.8304, 0.0132], ["N", 0.4952, 0.3279, 0.0113], ["N", 0.6597, 0.6611, 0.0124], ["N", 0.8267, 0.9923, 0.0127], ["N", 0.6642, 0.1604, 0.0124], ["N", 0.8282, 0.4985, 0.0134], ["N", 0.9958, 0.8279, 0.0139], ["N", 0.9936, 0.326, 0.015], ["Ga", 0.1672, 0.6669, 0.0528], ["Ga", 0.3341, 0.0005, 0.0518], ["Ga", 0.1669, 0.1634, 0.0532], ["Ga", 0.3372, 0.5032, 0.0528], ["Ga", 0.5002, 0.834, 0.0521], ["Ga", 0.4989, 0.3327, 0.0513], ["Ga", 0.6659, 0.6662, 0.0517], ["Ga", 0.8319, 0.9987, 0.0521], ["Ga", 0.6659, 0.1652, 0.052], ["Ga", 0.8321, 0.5005, 0.0525], ["Ga", 0.9992, 0.8317, 0.0528], ["Ga", 0.9968, 0.3321, 0.0541], ["N", 0.0, 0.5, 0.0656], ["N", 0.1667, 0.8333, 0.0656], ["N", 0.0, 0.0, 0.0656], ["N", 0.1667, 0.3333, 0.0656], ["N", 0.3333, 0.6667, 0.0656], ["N", 0.3333, 0.1667, 0.0656], ["N", 0.5, 0.5, 0.0656], ["N", 0.6667, 0.8333, 0.0656], ["N", 0.5, 0.0, 0.0656], ["N", 0.6667, 0.3333, 0.0656], ["N", 0.8333, 0.6667, 0.0656], ["N", 0.8333, 0.1667, 0.0656], ["Ga", 0.0, 0.5, 0.1052], ["Ga", 0.1667, 0.8333, 0.1052], ["Ga", 0.0, 0.0, 0.1052], ["Ga", 0.1667, 0.3333, 0.1052], ["Ga", 0.3333, 0.6667, 0.1052], ["Ga", 0.3333, 0.1667, 0.1052], ["Ga", 0.5, 0.5, 0.1052], ["Ga", 0.6667, 0.8333, 0.1052], ["Ga", 0.5, 0.0, 0.1052], ["Ga", 0.6667, 0.3333, 0.1052], ["Ga", 0.8333, 0.6667, 0.1052], ["Ga", 0.8333, 0.1667, 0.1052], ["N", 0.1667, 0.6667, 0.1182], ["N", 0.3333, 1.0, 0.1182], ["N", 0.1667, 0.1667, 0.1182], ["N", 0.3333, 0.5, 0.1182], ["N", 0.5, 0.8333, 0.1182], ["N", 0.5, 0.3333, 0.1182], ["N", 0.6667, 0.6667, 0.1182], ["N", 0.8333, 1.0, 0.1182], ["N", 0.6667, 0.1667, 0.1182], ["N", 0.8333, 0.5, 0.1182], ["N", 0.0, 0.8333, 0.1182], ["N", 1.0, 0.3333, 0.1182], ["Ga", 0.1667, 0.6667, 0.1579], ["Ga", 0.3333, 1.0, 0.1579], ["Ga", 0.1667, 0.1667, 0.1579], ["Ga", 0.3333, 0.5, 0.1579], ["Ga", 0.5, 0.8333, 0.1579], ["Ga", 0.5, 0.3333, 0.1579], ["Ga", 0.6667, 0.6667, 0.1579], ["Ga", 0.8333, 1.0, 0.1579], ["Ga", 0.6667, 0.1667, 0.1579], ["Ga", 0.8333, 0.5, 0.1579], ["Ga", 0.0, 0.8333, 0.1579], ["Ga", 1.0, 0.3333, 0.1579], ["N", 0.0, 0.5, 0.1708], ["N", 0.1667, 0.8333, 0.1708], ["N", 0.0, 0.0, 0.1708], ["N", 0.1667, 0.3333, 0.1708], ["N", 0.3333, 0.6667, 0.1708], ["N", 0.3333, 0.1667, 0.1708], ["N", 0.5, 0.5, 0.1708], ["N", 0.6667, 0.8333, 0.1708], ["N", 0.5, 0.0, 0.1708], ["N", 0.6667, 0.3333, 0.1708], ["N", 0.8333, 0.6667, 0.1708], ["N", 0.8333, 0.1667, 0.1708], ["Ga", 0.0, 0.5, 0.2105], ["Ga", 0.1667, 0.8333, 0.2105], ["Ga", 0.0, 0.0, 0.2105], ["Ga", 0.1667, 0.3333, 0.2105], ["Ga", 0.3333, 0.6667, 0.2105], ["Ga", 0.3333, 0.1667, 0.2105], ["Ga", 0.5, 0.5, 0.2105], ["Ga", 0.6667, 0.8333, 0.2105], ["Ga", 0.5, 0.0, 0.2105], ["Ga", 0.6667, 0.3333, 0.2105], ["Ga", 0.8333, 0.6667, 0.2105], ["Ga", 0.8333, 0.1667, 0.2105], ["N", 0.1667, 0.6667, 0.2235], ["N", 0.3333, 1.0, 0.2235], ["N", 0.1667, 0.1667, 0.2235], ["N", 0.3333, 0.5, 0.2235], ["N", 0.5, 0.8333, 0.2235], ["N", 0.5, 0.3333, 0.2235], ["N", 0.6667, 0.6667, 0.2235], ["N", 0.8333, 1.0, 0.2235], ["N", 0.6667, 0.1667, 0.2235], ["N", 0.8333, 0.5, 0.2235], ["N", 0.0, 0.8333, 0.2235], ["N", 1.0, 0.3333, 0.2235], ["H", 0.3333, 1.0, 0.2441], ["H", 0.1667, 0.1667, 0.2441], ["H", 0.3333, 0.5, 0.2441], ["H", 0.5, 0.8333, 0.2441], ["H", 0.6667, 0.6667, 0.2441], ["H", 0.6667, 0.1667, 0.2441], ["H", 0.8333, 0.5, 0.2441], ["H", 0.0, 0.8333, 0.2441], ["H", 1.0, 0.3333, 0.2441], ["O", 0.6092, 0.5041, 0.8235], ["Sr", 0.4954, 0.7277, 0.7078], ["O", 0.355, 0.3778, 0.6443], ["Sn", 0.5073, 0.1518, 0.6276], ["O", 0.2342, 0.3366, 0.8782], ["O", 0.9914, 0.2561, 0.8057], ["Sr", 0.7202, 0.9813, 0.6328], ["Sn", 0.1514, 0.9708, 0.9421], ["O", 0.7946, 0.185, 0.6712], ["Sn", 0.2554, 0.4578, 0.748], ["Sr", 0.6129, 0.6174, 0.7797], ["O", 0.6835, 0.3297, 0.963], ["Sn", 0.4866, 0.8305, 0.9413], ["Sn", 0.6059, 0.1325, 0.6869], ["O", 0.5149, 0.6318, 0.8642], ["O", 0.6135, 0.248, 0.8026], ["O", 0.8266, 0.5947, 0.8534], ["Sn", 0.6813, 0.4932, 0.9442], ["Sr", 0.3519, 0.4136, 0.8362], ["Sr", 0.937, 0.1739, 0.7082], ["O", 0.6549, 0.3277, 0.6077], ["O", 0.7502, 0.3235, 0.8549], ["O", 0.8285, 0.6836, 0.7167], ["Sn", 0.0168, 0.7624, 0.8795], ["O", 0.8562, 0.7117, 0.7735], ["Sn", 0.6856, 0.0828, 0.8834], ["O", 0.1559, 0.8236, 0.9645], ["O", 0.7759, 0.8306, 0.8247], ["O", 0.0841, 0.921, 0.6604], ["Sr", 0.0349, 0.3723, 0.8713], ["O", 0.037, 0.5423, 0.6072], ["Sr", 0.1048, 0.2335, 0.9439], ["O", 0.738, 0.1782, 0.7521], ["Sn", 0.6143, 0.9651, 0.7507], ["O", 0.6721, 0.4308, 0.7569], ["O", 0.2007, 0.538, 0.8357], ["O", 0.2192, 0.4971, 0.7103], ["O", 0.4645, 0.0041, 0.6592], ["O", 0.2192, 0.8275, 0.7984], ["O", 0.1308, 0.8484, 0.6061], ["O", 0.5029, 0.548, 0.6028], ["O", 0.2513, 0.5517, 0.6543], ["O", 0.636, 0.8144, 0.9618], ["O", 0.2904, 0.1523, 0.9604], ["Sr", 0.3723, 0.7482, 0.8627], ["Sr", 0.1338, 0.6325, 0.9328], ["Sn", 0.0932, 0.4689, 0.8023], ["O", 0.5979, 0.2841, 0.6612], ["Sr", 0.4144, 0.5044, 0.9074], ["O", 0.0782, 0.0538, 0.9147], ["Sr", 0.3964, 0.0452, 0.8202], ["O", 0.6372, 0.9894, 0.7092], ["Sn", 0.7418, 0.4269, 0.8218], ["O", 0.8511, 0.7955, 0.884], ["O", 0.5422, 0.9954, 0.8547], ["O", 0.6437, 0.9437, 0.9124], ["O", 0.3712, 0.7087, 0.91], ["O", 0.86, 0.1172, 0.8659], ["O", 0.4034, 0.8313, 0.7403], ["O", 0.9018, 0.6453, 0.6569], ["Sn", 0.2837, 0.8805, 0.7616], ["Sr", 0.1584, 0.1483, 0.6351], ["O", 0.2629, 0.4178, 0.7896], ["O", 0.019, 0.3587, 0.9191], ["Sr", 0.0114, 0.8482, 0.8094], ["O", 0.795, 0.8203, 0.6542], ["O", 0.0073, 0.577, 0.883], ["O", 0.4562, 0.5369, 0.742], ["O", 0.9755, 0.002, 0.7763], ["Sn", 0.7058, 0.6878, 0.8528], ["O", 0.1506, 0.2443, 0.7467], ["Sr", 0.8205, 0.884, 0.9294], ["O", 0.8551, 0.1654, 0.9622], ["Sr", 0.8696, 0.3767, 0.6355], ["O", 0.3821, 0.0926, 0.7657], ["O", 0.5007, 0.5482, 0.6839], ["O", 0.9258, 0.5031, 0.8026], ["Sr", 0.9319, 0.5726, 0.7514], ["O", 0.8546, 0.5028, 0.9262], ["O", 0.5024, 0.4774, 0.9587], ["Sn", 0.9112, 0.7982, 0.6829], ["O", 0.5287, 0.1985, 0.7177], ["O", 0.1644, 0.3329, 0.6042], ["O", 0.9606, 0.9633, 0.7114], ["O", 0.484, 0.9841, 0.9611], ["O", 0.3491, 0.1556, 0.6087], ["Sr", 0.0757, 0.0872, 0.8675], ["O", 0.3321, 0.6629, 0.9628], ["Sn", 0.7843, 0.4464, 0.8875], ["Sr", 0.6263, 0.5146, 0.6389], ["O", 0.2029, 0.1497, 0.8181], ["O", 0.6286, 0.4769, 0.9037], ["O", 0.349, 0.6849, 0.6041], ["O", 0.8028, 0.6576, 0.604], ["O", 0.1347, 0.8994, 0.8526], ["Sn", 0.32, 0.505, 0.6194], ["O", 0.9547, 0.9729, 0.6073], ["O", 0.9987, 0.4671, 0.9671], ["O", 0.1172, 0.8538, 0.7404], ["O", 0.6978, 0.8385, 0.7489], ["O", 0.8108, 0.6727, 0.9621], ["Sn", 0.8535, 0.3231, 0.9419], ["O", 0.5149, 0.0001, 0.6064], ["O", 0.7256, 0.2497, 0.9065], ["O", 0.5491, 0.9604, 0.7882], ["O", 0.999, 0.9889, 0.9643], ["O", 0.8341, 0.1801, 0.6075], ["O", 0.1618, 0.2286, 0.6859], ["Sn", 0.2928, 0.4301, 0.6789], ["Sr", 0.2243, 0.7484, 0.6359], ["Sn", 0.9516, 0.8051, 0.626], ["O", 0.1259, 0.5253, 0.7632], ["Sn", 0.1195, 0.1959, 0.7871], ["O", 0.137, 0.8373, 0.912], ["Sr", 0.7539, 0.0435, 0.8177], ["Sn", 0.5898, 0.2285, 0.7609], ["Sr", 0.2253, 0.0909, 0.7158], ["Sr", 0.6025, 0.4546, 0.7117], ["Sn", 0.8949, 0.8549, 0.7461]]}, "structure_after_r2scan": {"lattice_angstrom": [[9.567, 5.524, 0.0], [-9.567, 5.524, 0.0], [0.0, 0.0, 49.352]], "sites_fractional": [["Ga", 0.0074, 0.506, 0.5712], ["Ga", 0.1625, 0.8346, 0.5685], ["Ga", 0.9982, 0.9977, 0.5702], ["Ga", 0.1645, 0.3313, 0.5688], ["Ga", 0.3331, 0.6683, 0.5677], ["Ga", 0.3402, 0.165, 0.5714], ["Ga", 0.5012, 0.5038, 0.5677], ["Ga", 0.6676, 0.8316, 0.5597], ["Ga", 0.5026, 0.0002, 0.5679], ["Ga", 0.6699, 0.3351, 0.5697], ["Ga", 0.8326, 0.6655, 0.5679], ["Ga", 0.8336, 0.1729, 0.5716], ["N", 0.1692, 0.6717, 0.5553], ["N", 0.3343, 0.9993, 0.556], ["N", 0.1694, 0.1635, 0.5576], ["N", 0.3317, 0.4996, 0.5552], ["N", 0.5008, 0.8335, 0.5544], ["N", 0.5012, 0.3348, 0.5567], ["N", 0.6676, 0.6653, 0.5535], ["N", 0.8343, 0.0039, 0.5563], ["N", 0.668, 0.1686, 0.5556], ["N", 0.8365, 0.5003, 0.5563], ["N", 0.9965, 0.834, 0.555], ["N", 0.0001, 0.3346, 0.5564], ["Ga", 0.1659, 0.6669, 0.5162], ["Ga", 0.3329, 0.0001, 0.5164], ["Ga", 0.168, 0.1664, 0.5171], ["Ga", 0.3325, 0.4995, 0.516], ["Ga", 0.4977, 0.8334, 0.5147], ["Ga", 0.5, 0.3326, 0.5167], ["Ga", 0.667, 0.6642, 0.5143], ["Ga", 0.8366, 0.004, 0.5157], ["Ga", 0.6677, 0.1676, 0.5164], ["Ga", 0.8342, 0.4993, 0.5167], ["Ga", 0.9997, 0.8336, 0.516], ["Ga", 1.0, 0.3342, 0.5169], ["N", 0.0, 0.5, 0.5029], ["N", 0.1667, 0.8333, 0.5029], ["N", 0.0, 0.0, 0.5029], ["N", 0.1667, 0.3333, 0.5029], ["N", 0.3333, 0.6667, 0.5029], ["N", 0.3333, 0.1667, 0.5029], ["N", 0.5, 0.5, 0.5029], ["N", 0.6667, 0.8333, 0.5029], ["N", 0.5, 0.0, 0.5029], ["N", 0.6667, 0.3333, 0.5029], ["N", 0.8333, 0.6667, 0.5029], ["N", 0.8333, 0.1667, 0.5029], ["Ga", 0.0, 0.5, 0.4633], ["Ga", 0.1667, 0.8333, 0.4633], ["Ga", 0.0, 0.0, 0.4633], ["Ga", 0.1667, 0.3333, 0.4633], ["Ga", 0.3333, 0.6667, 0.4633], ["Ga", 0.3333, 0.1667, 0.4633], ["Ga", 0.5, 0.5, 0.4633], ["Ga", 0.6667, 0.8333, 0.4633], ["Ga", 0.5, 0.0, 0.4633], ["Ga", 0.6667, 0.3333, 0.4633], ["Ga", 0.8333, 0.6667, 0.4633], ["Ga", 0.8333, 0.1667, 0.4633], ["N", 0.1667, 0.6667, 0.4503], ["N", 0.3333, 1.0, 0.4503], ["N", 0.1667, 0.1667, 0.4503], ["N", 0.3333, 0.5, 0.4503], ["N", 0.5, 0.8333, 0.4503], ["N", 0.5, 0.3333, 0.4503], ["N", 0.6667, 0.6667, 0.4503], ["N", 0.8333, 1.0, 0.4503], ["N", 0.6667, 0.1667, 0.4503], ["N", 0.8333, 0.5, 0.4503], ["N", 0.0, 0.8333, 0.4503], ["N", 1.0, 0.3333, 0.4503], ["Ga", 0.1667, 0.6667, 0.4106], ["Ga", 0.3333, 1.0, 0.4106], ["Ga", 0.1667, 0.1667, 0.4106], ["Ga", 0.3333, 0.5, 0.4106], ["Ga", 0.5, 0.8333, 0.4106], ["Ga", 0.5, 0.3333, 0.4106], ["Ga", 0.6667, 0.6667, 0.4106], ["Ga", 0.8333, 1.0, 0.4106], ["Ga", 0.6667, 0.1667, 0.4106], ["Ga", 0.8333, 0.5, 0.4106], ["Ga", 0.0, 0.8333, 0.4106], ["Ga", 1.0, 0.3333, 0.4106], ["N", 0.0, 0.5, 0.3977], ["N", 0.1667, 0.8333, 0.3977], ["N", 0.0, 0.0, 0.3977], ["N", 0.1667, 0.3333, 0.3977], ["N", 0.3333, 0.6667, 0.3977], ["N", 0.3333, 0.1667, 0.3977], ["N", 0.5, 0.5, 0.3977], ["N", 0.6667, 0.8333, 0.3977], ["N", 0.5, 0.0, 0.3977], ["N", 0.6667, 0.3333, 0.3977], ["N", 0.8333, 0.6667, 0.3977], ["N", 0.8333, 0.1667, 0.3977], ["Ga", 0.0, 0.5, 0.358], ["Ga", 0.1667, 0.8333, 0.358], ["Ga", 0.0, 0.0, 0.358], ["Ga", 0.1667, 0.3333, 0.358], ["Ga", 0.3333, 0.6667, 0.358], ["Ga", 0.3333, 0.1667, 0.358], ["Ga", 0.5, 0.5, 0.358], ["Ga", 0.6667, 0.8333, 0.358], ["Ga", 0.5, 0.0, 0.358], ["Ga", 0.6667, 0.3333, 0.358], ["Ga", 0.8333, 0.6667, 0.358], ["Ga", 0.8333, 0.1667, 0.358], ["N", 0.1667, 0.6667, 0.345], ["N", 0.3333, 1.0, 0.345], ["N", 0.1667, 0.1667, 0.345], ["N", 0.3333, 0.5, 0.345], ["N", 0.5, 0.8333, 0.345], ["N", 0.5, 0.3333, 0.345], ["N", 0.6667, 0.6667, 0.345], ["N", 0.8333, 1.0, 0.345], ["N", 0.6667, 0.1667, 0.345], ["N", 0.8333, 0.5, 0.345], ["N", 0.0, 0.8333, 0.345], ["N", 1.0, 0.3333, 0.345], ["H", 0.3333, 1.0, 0.3244], ["H", 0.1667, 0.1667, 0.3244], ["H", 0.3333, 0.5, 0.3244], ["H", 0.5, 0.8333, 0.3244], ["H", 0.6667, 0.6667, 0.3244], ["H", 0.6667, 0.1667, 0.3244], ["H", 0.8333, 0.5, 0.3244], ["H", 0.0, 0.8333, 0.3244], ["H", 1.0, 0.3333, 0.3244], ["Ga", 0.9994, 0.5003, 0.0019], ["Ga", 0.1669, 0.8338, 0.0008], ["Ga", 0.9984, 0.9967, 0.0013], ["Ga", 0.1664, 0.3348, 0.01], ["Ga", 0.3332, 0.6695, 0.9987], ["Ga", 0.3341, 0.1662, 0.9978], ["Ga", 0.5041, 0.4998, 0.9961], ["Ga", 0.6604, 0.8299, 0.9985], ["Ga", 0.4975, 0.9985, 0.998], ["Ga", 0.6692, 0.3316, 0.9996], ["Ga", 0.8342, 0.6715, 0.9991], ["Ga", 0.8333, 0.1628, 0.9983], ["N", 0.1676, 0.6667, 0.0135], ["N", 0.3347, 0.003, 0.0128], ["N", 0.1681, 0.1668, 0.0137], ["N", 0.3381, 0.5016, 0.0117], ["N", 0.4983, 0.834, 0.013], ["N", 0.5009, 0.333, 0.0112], ["N", 0.6632, 0.6652, 0.0121], ["N", 0.8299, 0.9966, 0.0123], ["N", 0.6678, 0.165, 0.0118], ["N", 0.8317, 0.5022, 0.0129], ["N", 0.9991, 0.832, 0.0139], ["N", 0.9961, 0.3293, 0.0146], ["Ga", 0.1675, 0.6674, 0.0526], ["Ga", 0.3343, 0.0007, 0.052], ["Ga", 0.1673, 0.1639, 0.0535], ["Ga", 0.3383, 0.5043, 0.0528], ["Ga", 0.5005, 0.8345, 0.052], ["Ga", 0.5001, 0.3335, 0.0514], ["Ga", 0.6664, 0.6668, 0.0517], ["Ga", 0.8319, 0.9992, 0.0519], ["Ga", 0.6663, 0.1659, 0.0517], ["Ga", 0.8324, 0.5009, 0.0523], ["Ga", 0.9994, 0.8321, 0.0528], ["Ga", 0.9963, 0.3323, 0.0539], ["N", 0.0, 0.5, 0.0656], ["N", 0.1667, 0.8333, 0.0656], ["N", 0.0, 0.0, 0.0656], ["N", 0.1667, 0.3333, 0.0656], ["N", 0.3333, 0.6667, 0.0656], ["N", 0.3333, 0.1667, 0.0656], ["N", 0.5, 0.5, 0.0656], ["N", 0.6667, 0.8333, 0.0656], ["N", 0.5, 0.0, 0.0656], ["N", 0.6667, 0.3333, 0.0656], ["N", 0.8333, 0.6667, 0.0656], ["N", 0.8333, 0.1667, 0.0656], ["Ga", 0.0, 0.5, 0.1052], ["Ga", 0.1667, 0.8333, 0.1052], ["Ga", 0.0, 0.0, 0.1052], ["Ga", 0.1667, 0.3333, 0.1052], ["Ga", 0.3333, 0.6667, 0.1052], ["Ga", 0.3333, 0.1667, 0.1052], ["Ga", 0.5, 0.5, 0.1052], ["Ga", 0.6667, 0.8333, 0.1052], ["Ga", 0.5, 0.0, 0.1052], ["Ga", 0.6667, 0.3333, 0.1052], ["Ga", 0.8333, 0.6667, 0.1052], ["Ga", 0.8333, 0.1667, 0.1052], ["N", 0.1667, 0.6667, 0.1182], ["N", 0.3333, 1.0, 0.1182], ["N", 0.1667, 0.1667, 0.1182], ["N", 0.3333, 0.5, 0.1182], ["N", 0.5, 0.8333, 0.1182], ["N", 0.5, 0.3333, 0.1182], ["N", 0.6667, 0.6667, 0.1182], ["N", 0.8333, 1.0, 0.1182], ["N", 0.6667, 0.1667, 0.1182], ["N", 0.8333, 0.5, 0.1182], ["N", 0.0, 0.8333, 0.1182], ["N", 1.0, 0.3333, 0.1182], ["Ga", 0.1667, 0.6667, 0.1579], ["Ga", 0.3333, 1.0, 0.1579], ["Ga", 0.1667, 0.1667, 0.1579], ["Ga", 0.3333, 0.5, 0.1579], ["Ga", 0.5, 0.8333, 0.1579], ["Ga", 0.5, 0.3333, 0.1579], ["Ga", 0.6667, 0.6667, 0.1579], ["Ga", 0.8333, 1.0, 0.1579], ["Ga", 0.6667, 0.1667, 0.1579], ["Ga", 0.8333, 0.5, 0.1579], ["Ga", 0.0, 0.8333, 0.1579], ["Ga", 1.0, 0.3333, 0.1579], ["N", 0.0, 0.5, 0.1708], ["N", 0.1667, 0.8333, 0.1708], ["N", 0.0, 0.0, 0.1708], ["N", 0.1667, 0.3333, 0.1708], ["N", 0.3333, 0.6667, 0.1708], ["N", 0.3333, 0.1667, 0.1708], ["N", 0.5, 0.5, 0.1708], ["N", 0.6667, 0.8333, 0.1708], ["N", 0.5, 0.0, 0.1708], ["N", 0.6667, 0.3333, 0.1708], ["N", 0.8333, 0.6667, 0.1708], ["N", 0.8333, 0.1667, 0.1708], ["Ga", 0.0, 0.5, 0.2105], ["Ga", 0.1667, 0.8333, 0.2105], ["Ga", 0.0, 0.0, 0.2105], ["Ga", 0.1667, 0.3333, 0.2105], ["Ga", 0.3333, 0.6667, 0.2105], ["Ga", 0.3333, 0.1667, 0.2105], ["Ga", 0.5, 0.5, 0.2105], ["Ga", 0.6667, 0.8333, 0.2105], ["Ga", 0.5, 0.0, 0.2105], ["Ga", 0.6667, 0.3333, 0.2105], ["Ga", 0.8333, 0.6667, 0.2105], ["Ga", 0.8333, 0.1667, 0.2105], ["N", 0.1667, 0.6667, 0.2235], ["N", 0.3333, 1.0, 0.2235], ["N", 0.1667, 0.1667, 0.2235], ["N", 0.3333, 0.5, 0.2235], ["N", 0.5, 0.8333, 0.2235], ["N", 0.5, 0.3333, 0.2235], ["N", 0.6667, 0.6667, 0.2235], ["N", 0.8333, 1.0, 0.2235], ["N", 0.6667, 0.1667, 0.2235], ["N", 0.8333, 0.5, 0.2235], ["N", 0.0, 0.8333, 0.2235], ["N", 1.0, 0.3333, 0.2235], ["H", 0.3333, 1.0, 0.2441], ["H", 0.1667, 0.1667, 0.2441], ["H", 0.3333, 0.5, 0.2441], ["H", 0.5, 0.8333, 0.2441], ["H", 0.6667, 0.6667, 0.2441], ["H", 0.6667, 0.1667, 0.2441], ["H", 0.8333, 0.5, 0.2441], ["H", 0.0, 0.8333, 0.2441], ["H", 1.0, 0.3333, 0.2441], ["O", 0.6314, 0.5094, 0.8192], ["Sr", 0.4699, 0.7573, 0.6925], ["O", 0.3771, 0.3847, 0.6463], ["Sn", 0.528, 0.1453, 0.6266], ["O", 0.2561, 0.3622, 0.8789], ["O", 0.0098, 0.2699, 0.8033], ["Sr", 0.7203, 0.9572, 0.6293], ["Sn", 0.1671, 0.9893, 0.9426], ["O", 0.8516, 0.2563, 0.6821], ["Sn", 0.2974, 0.4878, 0.7512], ["Sr", 0.6503, 0.6992, 0.7881], ["O", 0.6936, 0.3421, 0.9616], ["Sn", 0.4941, 0.8429, 0.9412], ["Sn", 0.6477, 0.1538, 0.6881], ["O", 0.5422, 0.664, 0.8635], ["O", 0.6427, 0.2247, 0.8032], ["O", 0.8543, 0.6431, 0.8553], ["Sn", 0.695, 0.5084, 0.9431], ["Sr", 0.3864, 0.4402, 0.8377], ["Sr", 0.9687, 0.1728, 0.7124], ["O", 0.6677, 0.3265, 0.6072], ["O", 0.7753, 0.3638, 0.8508], ["O", 0.8792, 0.6921, 0.717], ["Sn", 0.0363, 0.7899, 0.8803], ["O", 0.8671, 0.7085, 0.7736], ["Sn", 0.6992, 0.0986, 0.8832], ["O", 0.1612, 0.8347, 0.9642], ["O", 0.7963, 0.8617, 0.8251], ["O", 0.1134, 0.9185, 0.6587], ["Sr", 0.0523, 0.393, 0.8718], ["O", 0.036, 0.5311, 0.6072], ["Sr", 0.1279, 0.2594, 0.9446], ["O", 0.7571, 0.1529, 0.7547], ["Sn", 0.6371, 0.9467, 0.746], ["O", 0.7198, 0.4226, 0.7645], ["O", 0.2217, 0.554, 0.8373], ["O", 0.2594, 0.5147, 0.7128], ["O", 0.5387, 0.0078, 0.6586], ["O", 0.2673, 0.8432, 0.8045], ["O", 0.1356, 0.8417, 0.6051], ["O", 0.5164, 0.5494, 0.6038], ["O", 0.2964, 0.5728, 0.6576], ["O", 0.6424, 0.8245, 0.9613], ["O", 0.3083, 0.1663, 0.9609], ["Sr", 0.3816, 0.7705, 0.8617], ["Sr", 0.1427, 0.6476, 0.9326], ["Sn", 0.1228, 0.486, 0.8034], ["O", 0.6091, 0.2732, 0.6596], ["Sr", 0.4341, 0.5309, 0.9078], ["O", 0.1015, 0.08, 0.9155], ["Sr", 0.397, 0.076, 0.8245], ["O", 0.6725, 0.9928, 0.706], ["Sn", 0.7528, 0.429, 0.8132], ["O", 0.8838, 0.8462, 0.8861], ["O", 0.5565, 0.0189, 0.8544], ["O", 0.654, 0.9608, 0.9122], ["O", 0.3826, 0.7268, 0.9093], ["O", 0.8719, 0.1382, 0.8643], ["O", 0.4254, 0.8455, 0.7342], ["O", 0.9214, 0.6506, 0.6557], ["Sn", 0.3324, 0.87, 0.7671], ["Sr", 0.1825, 0.1508, 0.6376], ["O", 0.2828, 0.4361, 0.7924], ["O", 0.0288, 0.3693, 0.9189], ["Sr", 0.0335, 0.8148, 0.8104], ["O", 0.8297, 0.8402, 0.6563], ["O", 0.0292, 0.6033, 0.882], ["O", 0.4988, 0.5743, 0.7503], ["O", 0.0556, 0.0133, 0.7766], ["Sn", 0.7403, 0.7381, 0.8565], ["O", 0.1897, 0.2713, 0.7494], ["Sr", 0.8376, 0.918, 0.9314], ["O", 0.8601, 0.1742, 0.961], ["Sr", 0.8766, 0.3682, 0.6366], ["O", 0.4146, 0.0857, 0.7663], ["O", 0.5306, 0.5645, 0.6881], ["O", 0.9589, 0.5257, 0.8024], ["Sr", 0.9719, 0.5824, 0.7508], ["O", 0.8673, 0.5184, 0.9244], ["O", 0.5145, 0.4882, 0.9579], ["Sn", 0.9475, 0.8073, 0.6833], ["O", 0.5721, 0.2206, 0.7192], ["O", 0.1798, 0.3347, 0.606], ["O", 0.0155, 0.9693, 0.7125], ["O", 0.49, 0.994, 0.961], ["O", 0.3653, 0.1531, 0.6092], ["Sr", 0.0942, 0.111, 0.8681], ["O", 0.3397, 0.6709, 0.962], ["Sn", 0.8033, 0.4743, 0.8846], ["Sr", 0.6426, 0.5084, 0.6403], ["O", 0.245, 0.189, 0.8209], ["O", 0.6469, 0.5031, 0.9022], ["O", 0.3493, 0.6777, 0.6048], ["O", 0.8081, 0.6688, 0.6044], ["O", 0.1548, 0.9235, 0.8527], ["Sn", 0.337, 0.507, 0.6213], ["O", 0.9725, 0.9826, 0.6077], ["O", 0.006, 0.4765, 0.9664], ["O", 0.1515, 0.8449, 0.7481], ["O", 0.7693, 0.8759, 0.7498], ["O", 0.8218, 0.6848, 0.9619], ["Sn", 0.8622, 0.3357, 0.9408], ["O", 0.5175, 0.9895, 0.6048], ["O", 0.7417, 0.2726, 0.9034], ["O", 0.5467, 0.9063, 0.783], ["O", 0.016, 0.0078, 0.9648], ["O", 0.829, 0.1704, 0.6083], ["O", 0.199, 0.2353, 0.6897], ["Sn", 0.3267, 0.4352, 0.6824], ["Sr", 0.1996, 0.7193, 0.6351], ["Sn", 0.9644, 0.8121, 0.626], ["O", 0.1824, 0.5748, 0.7661], ["Sn", 0.1487, 0.212, 0.7894], ["O", 0.1617, 0.863, 0.9119], ["Sr", 0.7573, 0.0764, 0.8165], ["Sn", 0.6203, 0.2185, 0.761], ["Sr", 0.2678, 0.1049, 0.726], ["Sr", 0.6379, 0.5088, 0.7244], ["Sn", 0.9497, 0.8632, 0.7477]]}, "definitions": "The barrier for holes is the channel's valence edge less the insulator's, and that for electrons is the insulator's conduction edge less the channel's. By our own rule, the glass's valence edge passes over one filled level for every 20 anions, which in oxides usually puts it 0.2 to 0.7 eV under the highest, and with nitrogen can put it further. Its conduction edge passes over up to as many empty levels that are spread over fewer than ten atoms.", "run_times": ["r²SCAN and HSE06 on the channel's crystal (4 atoms): 11 s on 16 vCPUs (Intel Xeon).", "melt, quench and vibrations of the glass with PET-MAD, 6 runs (105 atoms): 1,059 to 1,743 s each on 4 vCPUs (AMD EPYC, Intel Xeon).", "r²SCAN relaxation of the glass in the DFT code, 6 runs (105 atoms): 160 to 940 s each on 16 vCPUs (AMD EPYC, Intel Xeon).", "levels of the glass in the DFT code, once with HSE06 and twice with dielectric-dependent PBE0, 6 runs (105 atoms): 333 to 503 s each on 16 vCPUs (AMD EPYC).", "melt and quench of the insulator on the channel with PET-MAD, 10 runs (287 atoms): 869 to 1,868 s each on 16 vCPUs (AMD EPYC, Intel Xeon).", "r²SCAN relaxation of the stack in the DFT code, 10 runs (377 atoms): 442 to 875 s each on 16 vCPUs (AMD EPYC, Intel Xeon)."]}